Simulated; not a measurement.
{"formula": "Si2CN4", "space_group": "Aea2", "property": "a dopant's or impurity's charge states, levels and formation energy", "of": {"defect": "Al on Si's site"}, "series": ["Guests on Si's site in Si2CN4 (Aea2)", "Al on Si's site in different crystals"], "results": {"r²SCAN": {"method": {"name": "r²SCAN supercell at one k-point, searched from several starting structures in PBEsol, corrected for its size, and set against HSE06's band edges, with the energies of the states that are stable or nearly so from a larger supercell of 168 atoms", "program": "VASP 6.6.1 for the supercells and the alignment of the band edges, and our DFT code for the host's permittivities, gap in HSE06 and competing phases, with our own scripts for the search, the relaxations and the size correction", "known_error": "As it's run here, 23 levels of single acceptors were 0.20 eV from measured ones on average, or 48% of their mean depth, and mostly too deep. It gave no value for 1 more, which may be the harder ones. The tests of the method as it's run here weren't blind: the calculation, and our rules for which values count, were refined after results on those cases had been seen, though nothing was fitted to them. With earlier builds and no larger supercell, a blind test missed our pass mark on 15 acceptors, whose depths were 0.20 eV from measured ones on average (75% of the mean depth), and mostly too large. Localised holes have come out as much as 0.8 eV too deep, which for Zn in Ga₂O₃ was 108% of the measured depth. Formation energies were checked only for 8 interstitial 3d metals in Si, and were 0.43 eV (16%) from measured ones on average, and mostly too low.", "formation_energies": "They are VASP's, all raised by 0.03 eV, which is our DFT code's difference from it on single points at a charge of −1, each with its own elements. That is because VASP's PAW files here are lighter."}, "values": {"host_band_gap_in_HSE06_eV": 5.77, "stable_charges": [0, -1], "further_charges_may_be_stable": true, "transition_levels": [{"charges": "0/-1", "rests_on": "the carrier's orbital in the distorted cell without it, which avoids self-interaction", "above_valence_band_eV": 1.35, "below_conduction_band_eV": 4.42, "kind": "hole localised at the defect"}], "formation_energy_with_fermi_level_at_valence_band_top_eV": {"0": 1.46, "-1": 2.81}, "formation_energy_with_fermi_level_in_mid_gap_eV": -0.08, "growth_for_these_energies": {"chemical_potentials_from_elements_at_0_K_eV": {"Al": -3.26, "Si": -2.98}, "in_equilibrium_with": ["the phases into which the crystal would decompose, in its place", "solid Si₃N₄ from the Materials Project", "solid AlN from the Materials Project"]}, "unpaired_electrons": {"0": 1, "-1": 0}, "capture_of_a_carrier": {"charge_before": 0, "captures": "electron", "zero_phonon_line_eV": 4.42, "relaxation_energy_eV": 0.68, "mean_phonon_energy_meV": 92, "huang_rhys_factor": 7.4, "classical_barrier_to_nonradiative_capture_eV": 5.13, "emission_peak_if_radiative_eV": 3.74, "emission_width_at_300_K_eV": 0.61}}, "bader_charges": {"method": "Bader's partition of r²SCAN's density in our DFT code, on VASP's structures and spins, in units of e. They are usually much smaller than formal charges.", "by_the_cell's_charge": {"−1": {"guest": 2.54, "atom_that_it_replaces": 3.25, "nearest_neighbours": [{"element": "N", "count": 4, "mean_charge": -2.24, "in_the_perfect_crystal": -2.26}]}}}, "second_code": {"method": "Our DFT code repeated the stable states in r²SCAN as single points on VASP's structures and spins, with its own PAW files and its own energies of the elements. It then searched each for a lower electronic state, with the spin free and the atoms held. The structures, the band edges, any change in a larger supercell and any hydrogen-like estimate are taken from the first calculation, so those aren't checked. For a localised carrier only the closed shell at its structure was repeated, since its energy is taken from that.", "levels_above_valence_band": {"(0/−1)": {"VASP_eV": 1.35, "dft_eV": 1.36, "difference_as_percent_of_the_gap": 0.2}}, "formation_energy_from_the_elements_in_mid_gap": {"VASP_eV": -0.39, "dft_eV": -0.36, "difference_as_percent": 7.7}, "search_by_charge": {"−1": "It found no state more than 0.05 eV lower."}}}, "HSE06": {"method": {"name": "HSE06 supercell at one k-point, with the atoms relaxed from where r²SCAN left them after a search in PBEsol, and corrected for its size, with r²SCAN's changes of energy in a larger supercell of 168 atoms", "program": "Our DFT code, after the semilocal runs in VASP 6.6.1, with our own scripts for the search, the relaxations and the size correction", "known_error": "As it's run here, 22 levels of single acceptors were 0.12 eV from measured ones on average, or 29% of their mean depth. It gave no value for 2 more, which may be the harder ones. The tests of the method as it's run here weren't blind: the calculation, and our rules for which values count, were refined after results on those cases had been seen, though nothing was fitted to them. It usually binds a localised hole less deeply than the study in r²SCAN does."}, "values": {"host_band_gap_eV": 5.78, "stable_charges": [0, -1], "further_charges_may_be_stable": true, "transition_levels": [{"charges": "0/-1", "above_valence_band_eV": 0.61, "below_conduction_band_eV": 5.17}], "capture_of_a_carrier": {"charge_before": 0, "captures": "electron", "zero_phonon_line_eV": 5.17, "relaxation_energy_eV": 0.58, "mean_phonon_energy_meV": 90, "huang_rhys_factor": 6.4, "classical_barrier_to_nonradiative_capture_eV": 9.19, "emission_peak_if_radiative_eV": 4.6, "emission_width_at_300_K_eV": 0.55}}}, "DD-RSH-CAM": {"method": {"name": "DD-RSH-CAM supercell at one k-point, with the atoms relaxed from where r²SCAN left them after a search in PBEsol, and corrected for its size, with r²SCAN's changes of energy in a larger supercell of 168 atoms", "program": "Our DFT code, after the semilocal runs in VASP 6.6.1, with our own scripts for the search, the relaxations and the size correction", "known_error": "As it's run here, 20 levels of single acceptors were 0.53 eV from measured ones on average, or 122% of their mean depth, and mostly too deep. We count that as a miss. It gave no value for 4 more, which may be the harder ones. The tests of the method as it's run here weren't blind: the calculation, and our rules for which values count, were refined after results on those cases had been seen, though nothing was fitted to them. Localised holes have come out over 1 eV too deep, which for Li in MgO is over 150% of the measured depth."}, "values": {"host_band_gap_eV": 7.46, "stable_charges": [1, 0, -1], "further_charges_may_be_stable": true, "transition_levels": [{"charges": "+1/0", "above_valence_band_eV": 0.86, "below_conduction_band_eV": 6.6}, {"charges": "0/-1", "above_valence_band_eV": 1.54, "below_conduction_band_eV": 5.92}], "capture_of_a_carrier": {"charge_before": 0, "captures": "electron", "zero_phonon_line_eV": 5.92, "relaxation_energy_eV": 0.7, "mean_phonon_energy_meV": 93, "huang_rhys_factor": 7.5, "classical_barrier_to_nonradiative_capture_eV": 9.7, "emission_peak_if_radiative_eV": 5.22, "emission_width_at_300_K_eV": 0.62}}}}, "agreement": "The functionals r²SCAN, HSE06 and DD-RSH-CAM agree that this defect can turn negative (an acceptor level), but not on whether it can also turn positive (a donor level): in r²SCAN and HSE06 it is stable at a charge of 0 and −1; in DD-RSH-CAM at +1, 0 and −1. A level counts here however deep it is, and needn't dope the crystal. Further charges may be stable in each. The one level that can be compared is (0/−1): r²SCAN, HSE06 and DD-RSH-CAM put it 23%, 11% and 21% of the way up their gaps, and differ by 12% of the gap. These results aren't independent: the hybrids start from r²SCAN's structures and spins, or from each other's, and try no other charge, and r²SCAN takes HSE06's band edges.", "formation_energy_from_the_elements_in_mid_gap": {"about": "The guest comes from its element at 0 K, and any atom that it replaces returns to its own, so no compound limits their chemical potentials. The Fermi level is in the middle of HSE06's gap, and each method has its own lowest charge there. The elements have r²SCAN's structures and magnetic orders in each method, but for weak moments and moves worth under 0.05 eV, and any change that r²SCAN found in a larger supercell is added in each. Unless it's noted otherwise, the r²SCAN and rev-vdW-DF2 values are VASP's, shifted by our DFT code's difference from it on single points in r²SCAN. The HSE06 value comes from the same code and supercells as its levels, with no dispersion forces. The rev-vdW-DF2 value comes from single points in VASP on r²SCAN's structures and spins, at each charge within 0.5 eV of the lowest in r²SCAN. HSE06's and rev-vdW-DF2's formation energies haven't been checked against measurements.", "r²SCAN": {"program": "VASP, shifted towards our DFT code", "charge": -1, "energy_eV": -0.36}, "HSE06": {"program": "our DFT code", "charge": -1, "energy_eV": -0.28, "by_charge_with_fermi_level_at_valence_band_top_eV": {"0": 2.0, "−1": 2.61}}, "rev-vdW-DF2": {"program": "VASP, shifted towards our DFT code", "charge": -1, "energy_eV": -0.39}, "agreement": {"on_the_sign": "they agree", "spread_eV": 0.11, "spread_as_percent_of_the_mean_size": 32}}, "explaining_quantities": {"about": "These are for the first supercell, and the charges that came out stable, except those whose energy is only an estimate. Each functional relaxes from the last one's structure, and stops once it's predicted to gain under 8 meV more (16 in r²SCAN, after its first step), so distances may be a few hundredths of an Å off its own minimum, or still the last one's. One k-point can split bonds that should be equal, by as much as 6% for a soft centre in a narrow gap, and so a splitting of that size doesn't show a real distortion. A guest's move off its site may be false too. Orbitals are Kohn–Sham ones at the supercell's one k-point, which misses the band edges, and count from that functional's own valence-band top with no correction for the cell's charge, so they aren't transition levels. The nearest atoms needn't all be bonded.", "host_band_edges_on_r²SCAN's_structure_with_the_mean_potentials_aligned": {"r²SCAN": {"valence_band_top_eV": 0.0, "conduction_band_bottom_eV": 4.94}, "HSE06": {"valence_band_top_eV": -0.61, "conduction_band_bottom_eV": 5.17}}, "host_static_permittivity_in_r²SCAN_principal_values": [5.0, 5.1, 8.9], "r²SCAN": {"moments_and_shares": "within VASP's atomic spheres", "nearest_atoms_of_the_replaced_atom_Å": {"N": [1.69, 1.72, 1.73, 1.73]}, "by_charge": {"0": {"nearest_atoms_Å": {"N": [1.81, 1.81, 1.82, 1.88]}, "guest_off_its_site_Å": 0.03, "largest_move_of_a_host_atom_Å": 0.22, "percent_of_the_trapped_carrier_on_the_guest": 0}, "-1": {"nearest_atoms_Å": {"N": [1.81, 1.84, 1.85, 1.85]}, "guest_off_its_site_Å": 0.06, "largest_move_of_a_host_atom_Å": 0.26, "the_cell's_moment_μB": 0, "highest_filled_orbital": {"eV": 0.09, "percent_on_the_guest": 0}, "lowest_empty_orbital": {"eV": 5.11, "percent_on_the_guest": 0}}}}, "HSE06": {"moments_and_shares": "Hirshfeld's and Voronoi's, in our DFT code", "nearest_atoms_of_the_replaced_atom_Å": {"N": [1.69, 1.72, 1.73, 1.73]}, "by_charge": {"0": {"nearest_atoms_Å": {"N": [1.8, 1.81, 1.82, 1.87]}, "guest_off_its_site_Å": 0.03, "largest_move_of_a_host_atom_Å": 0.21, "the_cell's_moment_μB": 1, "moment_on_the_guest_μB": 0.01, "highest_filled_orbital": {"eV": 0.04, "percent_on_the_guest": 1}, "lowest_empty_orbital": {"eV": 0.61, "percent_on_the_guest": 1}}, "-1": {"nearest_atoms_Å": {"N": [1.8, 1.83, 1.84, 1.84]}, "guest_off_its_site_Å": 0.07, "largest_move_of_a_host_atom_Å": 0.25, "the_cell's_moment_μB": 0, "highest_filled_orbital": {"eV": 0.06, "percent_on_the_guest": 1}, "lowest_empty_orbital": {"eV": 5.97, "percent_on_the_guest": 0}}}}, "DD-RSH-CAM": {"moments_and_shares": "Hirshfeld's and Voronoi's, in our DFT code", "nearest_atoms_of_the_replaced_atom_Å": {"N": [1.69, 1.72, 1.73, 1.73]}, "by_charge": {"+1": {"nearest_atoms_Å": {"N": [1.78, 1.79, 1.86, 1.88]}, "guest_off_its_site_Å": 0.08, "largest_move_of_a_host_atom_Å": 0.2, "the_cell's_moment_μB": 2, "moment_on_the_guest_μB": 0.04, "highest_filled_orbital": {"eV": -0.04, "percent_on_the_guest": 0}, "lowest_empty_orbital": {"eV": 2.36, "percent_on_the_guest": 1}}, "0": {"nearest_atoms_Å": {"N": [1.8, 1.81, 1.81, 1.89]}, "guest_off_its_site_Å": 0.06, "largest_move_of_a_host_atom_Å": 0.2, "the_cell's_moment_μB": 1, "moment_on_the_guest_μB": 0.01, "highest_filled_orbital": {"eV": 0.03, "percent_on_the_guest": 0}, "lowest_empty_orbital": {"eV": 2.46, "percent_on_the_guest": 1}}, "-1": {"nearest_atoms_Å": {"N": [1.8, 1.83, 1.84, 1.84]}, "guest_off_its_site_Å": 0.05, "largest_move_of_a_host_atom_Å": 0.21, "the_cell's_moment_μB": 0, "highest_filled_orbital": {"eV": 0.09, "percent_on_the_guest": 1}, "lowest_empty_orbital": {"eV": 7.63, "percent_on_the_guest": 0}}}}}, "structure": {"host": {"relaxed_in": "r²SCAN", "relaxed_by": "our DFT code", "cell": {"a": 5.467, "b": 13.926, "c": 4.85}, "sites": [["Si", "8b", 0.097, 0.2023, 0], ["C", "4a", 0, 0, 0.0491], ["N", "8b", 0.0282, 0.0856, 0.0553], ["N", "8b", 0.1257, 0.228, 0.6543]], "starting_structure": "a calculated one from the Materials Project"}, "defect_in_r²SCAN": {"supercell_vectors_Å": [[10.935, 0.0, 0.0], [5.467, -6.963, -7.274], [5.467, 6.963, -7.274]], "the_16_nearest_atoms_from_the_guest_by_charge_Å": {"0": [["N", 0.16, 0.25, -1.79], ["N", 1.62, 0.27, 0.78], ["N", -1.27, 1.03, 0.78], ["N", -0.39, -1.79, 0.44], ["Si", -1.04, 1.25, -2.44], ["Si", 1.69, -0.01, 2.44], ["Si", 1.68, -0.05, -2.46], ["Si", -1.09, 1.32, 2.44], ["Si", 2.76, 1.26, 0.0], ["C", -0.54, -2.97, 0.36], ["Si", -2.75, 1.31, -0.01], ["N", 0.15, 0.35, 3.16], ["N", -2.56, 0.92, -1.68], ["N", 2.9, 0.92, -1.69], ["N", 2.12, -1.68, -2.23], ["N", -0.67, 2.88, -2.15]], "-1": [["N", -0.55, -1.69, 0.34], ["N", 0.2, 0.35, -1.79], ["N", 1.64, 0.35, 0.76], ["N", -1.22, 1.16, 0.76], ["C", -0.54, -2.88, 0.32], ["Si", -0.99, 1.34, -2.45], ["Si", 1.73, 0.07, 2.42], ["Si", -1.05, 1.39, 2.42], ["Si", 1.72, 0.04, -2.46], ["Si", -2.71, 1.39, -0.01], ["Si", 2.78, 1.33, -0.01], ["N", -2.51, 1.0, -1.69], ["N", 0.2, 0.43, 3.16], ["N", 2.17, -1.59, -2.25], ["N", 2.95, 1.0, -1.7], ["N", -0.66, 2.98, -2.17]]}}}, "notes": {"on all the methods": ["Charges from +1 to −1 were calculated, in a supercell of 84 atoms whose images lie 10.9 Å apart. There, at one mean-value k-point, away from Γ, VASP relaxed 22 defect structures with PBEsol, and then, with r²SCAN, the best at each charge that the defect held. A relaxation stops, often at its first step in the second functional, once it is predicted to gain under 4 meV more in the first or 8 meV in the second (16 after its first step), and that gain is counted. One that runs out of steps may have up to 50 meV left. The size correction (after Kumagai and Oba) uses a static permittivity of 5.0 to 8.9 by axis. Of the structures in PBEsol, 4 began from random distortions, at a charge of −1. Where PBEsol left other forms near the best there, the lowest few were relaxed in r²SCAN too. That stage found no clearly lower state that is counted.", "Only the nearest neighbours are listed, so longer bonds may be left out.", "Every value leaves out spin–orbit coupling, which in r²SCAN hardly changes the host's gap.", "The host was relaxed with its symmetry kept. On a coarser k-mesh that both codes took, VASP's gap with the supercell's PAW files differs from our DFT code's in HSE06 by +0.001 eV (+0.0%), and in DD-RSH-CAM by +0.026 eV (+0.4%).", "DD-RSH-CAM's share of exact exchange comes from the electronic permittivity in r²SCAN, and wasn't made self-consistent. Fitted to the screening in the random-phase approximation on r²SCAN's bands, its inverse range is 1.31 Å⁻¹.", "The search can still miss a lower structure. In 91 settled defects of a random sample, twelve further random starting structures at each charge that they held lowered the least energy at some Fermi level by over 0.1 eV in 11, in r²SCAN's first supercell. The median of those falls was 0.4 eV (17% of the gap), and the largest 1.9 eV. Counting unstable charges too, 27 of 424 states fell by over 0.1 eV. This record's values include no such further random structures.", "To scale any error here, 0.1 eV is 1.7% of this crystal's gap in HSE06. The tests and other runs of ours that the methods' notes cite mostly used earlier builds of the programs."], "on r²SCAN": ["Aligned by the mean electrostatic potential, HSE06's valence-band top lies 0.61 eV below r²SCAN's, and its conduction-band bottom 0.23 eV above r²SCAN's, whose gap is 4.94 eV with the supercell's settings. Unless it is said below, a deep level stays put while those edges move, so its depth changes by that edge's shift.", "With r²SCAN, VASP also relaxed the states that are stable or nearly so in a larger supercell, of 168 atoms whose images lie 13.9 Å apart, and corrected them likewise. That changed their energies by +0.01 eV at 0 with the hole trapped and +0.06 eV at −1. The results include those changes, while the structures and the relaxation that follows a capture are the first cell's. Any other charge takes the change of the nearest one that was repeated without a trapped carrier. Counting from the valence-band top, the first cell alone gave (0/−1) at 1.31 eV.", "At the level (0/−1) the hole is localised on and around one N (one with 1 Al and 1 C neighbours). Its energy is taken from the orbital that it empties, in the distorted cell with that orbital filled, since r²SCAN would spread it out, and moves with the valence-band top from r²SCAN to HSE06. It isn't known whether the defect can turn positive, since no starting structure put a second hole into the first one's distortion.", "At a charge of −1, it has 4 N at 1.81 to 1.85 Å, where Si had 4 N at 1.69 to 1.73 Å. At a charge of 0 the defect has the localised hole. 42% of its orbital is on one N, with 41% on another N nearby. The first N's bond to C, of 1.20 Å, hardly changes, and its bond to Al, of 1.81 Å, lengthens by 0.07 Å. At another N, the angle between its two bonds opens from 156° to 166°.", "By these energies the crystal can't form from N₂ at 1000 K and 1 bar (−1.03 eV for N), so, of the growths that its competing phases allow, the one that needs the least of that gas is taken, whether or not it is the best. These energies put the crystal 82 meV per atom above its competing phases of other formulas, so it is taken as level with them, which narrows the chemical potentials' range or fixes them.", "At a charge of 0 the defect can capture an electron from the conduction-band bottom, which frees 4.42 eV. The atoms then move, by 1.6 amu^½ Å in mass-weighted distance, and give 0.68 eV to phonons, so the emission peaks at 3.74 eV. Of that relaxation, 0.25 eV is the correction for the cell's size, mostly for the ions' polarisation beyond it. The motion and its forces are only those within the cell. By the forces that set off that motion, the phonons' mean energy is 92 meV, and so the Huang–Rhys factor is 7.4. That makes the band 0.59 eV wide at half its height in the cold, and 0.61 eV at 300 K. The two states' parabolas cross 5.1 eV up, which is the classical barrier to capture without light. Any error in HSE06's gap passes into these energies. Stiff modes rule the phonons' mean energy, so the Huang–Rhys factor is a lower bound. The electron is taken from its band's edge, though by this method it first traps itself in this crystal, by 1.38 eV, which would lower the zero-phonon line by as much. In our tests of an earlier version of this method in GaN, emission peaks were 0.15 to 0.9 eV too low, or 4 to 26% of its gap.", "By this method a hole also traps itself in the perfect crystal, by 0.30 eV, so no more than the rest of its depth binds it to the defect.", "With the Fermi level less than 2.97 eV below the conduction-band bottom its energy is below zero, so it would form until it had pushed the Fermi level back. No growth is in equilibrium with so unstable a crystal. ", "HSE06 often makes so wide a gap too narrow, by a few tenths of an eV or, in the widest, by over 2 eV, so levels may lie further from one edge or both than is given, and one just inside the true gap may be missed. The edges' error also passes into the formation energies of charged states, and of those with a shallow or localised carrier.", "The chemical potentials rest on energies at 0 K in r²SCAN, by our DFT code, of the elements, the host and any competing phases, each relaxed within its symmetry and searched for lower magnetic states in small cells. Those phases were picked from lists of known and predicted crystals by earlier calculations and learned potentials' estimates, so one may have been missed. Unmeasured cells that seem to be only the host with a little of the guest weren't counted.", "The formation energy depends only on the difference between the two chemical potentials, and other pairs may give the same."], "on HSE06": ["Our DFT code then relaxed the perfect cell and four of the defect's structures in HSE06, on the same lattice. The perfect cell's atoms moved by up to 0.01 Å, which gained 0.07 eV, and the defect's structures were given the same moves beforehand. The valence-band top and the gap of 5.78 eV are HSE06's by our DFT code for the crystal's own cell, whose atoms were relaxed likewise, but on a k-mesh and with its symmetry kept. That widened the gap by 0.01 eV.", "At each structure's end our DFT code searched for a lower electronic state, with the net spin free. The atoms were held in that search, so it can miss a state that is lower only once they have moved. For the states that count it found none more than 0.03 eV lower.", "With r²SCAN, VASP also relaxed the states that are stable or nearly so in a larger supercell, of 168 atoms whose images lie 13.9 Å apart, and corrected them likewise. That changed their energies by +0.01 eV at 0 and +0.06 eV at −1. HSE06 wasn't run in that cell, and its energies at those charges are given the same changes. Any other charge takes the change of the nearest one that was repeated without a trapped carrier. Where its own hole is spread and not trapped, that state takes the change of the one without it.", "As the Fermi level rises through the gap, the defect's charge goes from 0 to −1. (0/−1) lies 0.61 eV above the valence-band top and 5.17 eV below the conduction-band bottom. No positive state was found to be stable in the gap (but no starting structure put a second hole into the first one's distortion).", "Counting from the valence-band top, the study from r²SCAN's energies, in HSE06's gap of 5.77 eV on r²SCAN's structure, has (0/−1) at 1.35 eV. That study's energy at a charge of 0 isn't plain r²SCAN's, whose self-interaction tends to spread a carrier. The trapped hole's energy is taken from its orbital, as calculated in the same structure without that carrier.", "At a charge of −1, it has 4 N at 1.80 to 1.84 Å, where Si had 4 N at 1.69 to 1.73 Å. At a charge of 0, with one unpaired electron and 65% of the atoms' spin on two N, it has 4 N at 1.80 to 1.87 Å, where Si had 4 N at 1.69 to 1.73 Å.", "The defect's own relaxation in HSE06 gained 0.10 eV at +1, 0.12 eV at 0 and 0.03 eV at −1. With self-interaction taken out, the study in r²SCAN traps a hole 1.35 eV from the valence-band top, at a charge of 0. Methods can differ by half an eV or more on such a carrier, even on one structure.", "At a charge of 0 the defect can capture an electron from the conduction-band bottom, which frees 5.17 eV. The atoms then move, by 1.6 amu^½ Å in mass-weighted distance, and give 0.58 eV to phonons, so the emission peaks at 4.60 eV. Of that relaxation, 0.21 eV is the correction for the cell's size, mostly for the ions' polarisation beyond it. The motion and its forces are only those within the cell. By the forces that set off that motion, the phonons' mean energy is 90 meV, and so the Huang–Rhys factor is 6.4. That makes the band 0.53 eV wide at half its height in the cold, and 0.55 eV at 300 K. The two states' parabolas cross 9.2 eV up, which is the classical barrier to capture without light. Any error in HSE06's gap passes into these energies. Stiff modes rule the phonons' mean energy, so the Huang–Rhys factor is a lower bound. This hybrid's light, as it's calculated here, wasn't checked against measurement.", "HSE06 often makes so wide a gap too narrow, by a few tenths of an eV or, in the widest, by over 2 eV, so levels may lie further from one edge or both than is given, and one just inside the true gap may be missed.", "The search can miss holes that are trapped on separate anions, and the hybrid was given a further start for them only where its notes say so, on one choice of atoms. So a state with several holes may lie lower than any here, by some tenths of an eV or more, which would move or add levels on the valence band's side."], "on DD-RSH-CAM": ["Our DFT code then relaxed the perfect cell and four of the defect's structures in DD-RSH-CAM, on the same lattice. The perfect cell's atoms moved by up to 0.05 Å, which gained 0.35 eV, and the defect's structures were given the same moves beforehand. The valence-band top and the gap of 7.46 eV are DD-RSH-CAM's by our DFT code for the crystal's own cell, whose atoms were relaxed likewise, but on a k-mesh and with its symmetry kept. That widened the gap by 0.04 eV. DD-RSH-CAM's share of exact exchange falls from 100% at short range to 30% at long range, which is the inverse of the crystal's electronic permittivity, and is half way between at 0.4 Å.", "At each structure's end our DFT code searched for a lower electronic state, with the net spin free. The atoms were held in that search, so it can miss a state that is lower only once they have moved. For the states that count it found none more than 0.03 eV lower.", "With r²SCAN, VASP also relaxed the states that are stable or nearly so in a larger supercell, of 168 atoms whose images lie 13.9 Å apart, and corrected them likewise. That changed their energies by +0.01 eV at 0 and +0.06 eV at −1. DD-RSH-CAM wasn't run in that cell, and its energies at those charges are given the same changes. Any other charge takes the change of the nearest one that was repeated without a trapped carrier. Where its own hole is spread and not trapped, that state takes the change of the one without it.", "As the Fermi level rises through the gap, the defect's charge goes from +1 to 0, then −1. (+1/0) lies 0.86 eV above the valence-band top and 6.60 eV below the conduction-band bottom. (0/−1) lies 1.54 eV above the valence-band top and 5.92 eV below the conduction-band bottom.", "Counting from the valence-band top, the study from r²SCAN's energies, in HSE06's gap of 5.8 eV, has (0/−1) at 1.35 eV. That puts (0/−1) 4.42 eV below HSE06's conduction-band bottom. That study's energy at a charge of 0 isn't plain r²SCAN's, whose self-interaction tends to spread a carrier. The trapped hole's energy is taken from its orbital, as calculated in the same structure without that carrier.", "At a charge of −1, it has 4 N at 1.80 to 1.84 Å, where Si had 4 N at 1.69 to 1.73 Å. At a charge of 0, with one unpaired electron and 80% of the atoms' spin on two N, it has 4 N at 1.80 to 1.89 Å, where Si had 4 N at 1.69 to 1.73 Å. At a charge of +1, with two unpaired electrons and 76% of the atoms' spin on three N, it has 4 N at 1.78 to 1.88 Å, where Si had 4 N at 1.69 to 1.73 Å.", "The defect's own relaxation in DD-RSH-CAM gained 0.62 eV at +1, 0.38 eV at 0 and 0.06 eV at −1. With self-interaction taken out, the study in r²SCAN traps a hole 1.35 eV from the valence-band top, at a charge of 0. Methods can differ by half an eV or more on such a carrier, even on one structure.", "At a charge of 0 the defect can capture an electron from the conduction-band bottom, which frees 5.92 eV. The atoms then move, by 1.3 amu^½ Å in mass-weighted distance, and give 0.70 eV to phonons, so the emission peaks at 5.22 eV. Of that relaxation, 0.23 eV is the correction for the cell's size, mostly for the ions' polarisation beyond it. The motion and its forces are only those within the cell. By the forces that set off that motion, the phonons' mean energy is 93 meV, and so the Huang–Rhys factor is 7.5. That makes the band 0.60 eV wide at half its height in the cold, and 0.62 eV at 300 K. The two states' parabolas cross 9.7 eV up, which is the classical barrier to capture without light. Any error in DD-RSH-CAM's gap passes into these energies. Stiff modes rule the phonons' mean energy, so the Huang–Rhys factor is a lower bound. This hybrid's light, as it's calculated here, wasn't checked against measurement.", "No starting structure put a second hole into the first one's distortion, so a state with two may lie lower than any here, which would deepen its level or add one.", "The search can miss holes that are trapped on separate anions, and the hybrid was given a further start for them only where its notes say so, on one choice of atoms. So a state with several holes may lie lower than any here, by some tenths of an eV or more, which would move or add levels on the valence band's side."]}, "run_times": ["HSE06 single point, with a search for lower states, in our DFT code, 2 runs (84 atoms): 132 to 339 s each on 8 vCPUs (Intel Xeon).", "HSE06 relaxation, with a search for lower states, in our DFT code, 5 runs (84 atoms): 338 to 3,317 s each on 8 vCPUs (AMD EPYC, Intel Xeon).", "HSE06 band edges of the host in our DFT code (14 atoms): 15 s on 16 vCPUs (AMD EPYC).", "HSE06 relaxation of the host's own cell in our DFT code (14 atoms): 46 s on 8 vCPUs (Intel Xeon).", "HSE06 band edges of the host in our DFT code (14 atoms): 40 s on 8 vCPUs (AMD EPYC).", "DD-RSH-CAM single point, with a search for lower states, in our DFT code, 2 runs (84 atoms): 271 to 1,640 s each on 8 vCPUs (Intel Xeon).", "DD-RSH-CAM relaxation, with a search for lower states, in our DFT code, 5 runs (84 atoms): 549 to 2,381 s each on 8 vCPUs (AMD EPYC, Intel Xeon).", "DD-RSH-CAM band edges of the host in our DFT code (14 atoms): 22 s on 16 vCPUs (AMD EPYC).", "DD-RSH-CAM relaxation of the host's own cell in our DFT code (14 atoms): 86 s on 8 vCPUs (AMD EPYC).", "DD-RSH-CAM band edges of the host in our DFT code (14 atoms): 120 s on 8 vCPUs (Intel Xeon).", "HSE06 single point of a reference in our DFT code, 2 runs (1 to 2 atoms): 12 to 13 s each on 8 vCPUs (AMD EPYC).", "r²SCAN single point, with a search for lower states, in our DFT code, 3 runs (84 atoms): 43 to 90 s each on 8 vCPUs (AMD EPYC, Intel Xeon).", "r²SCAN single point of a reference in our DFT code, 2 runs (1 to 2 atoms): 3 s each on 8 vCPUs (AMD EPYC)."]}